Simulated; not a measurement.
{"material": "amorphous Al₀.₉Si₀.₁O₁.₃₃N₀.₁₅ on 4H-SiC", "family": "amorphous insulators on GaN and silicon carbide", "design": {"channel": "4H-SiC", "host": "Al", "guest": "Si", "share": 0.1, "nitrogen": 0.1}, "what": "one cell of amorphous Al₀.₉Si₀.₁O₁.₃₃N₀.₁₅", "formula": "Al45N7O67Si5", "method": "Quenched from the melt with the learned potential PET-MAD, which also gave the vibrations, and relaxed with its cell in r²SCAN (our DFT code). The gap with vibrations is from one snapshot, so its difference from the gap at rest is noisy. A gap is at Γ. It passes over one filled level for every 20 anions, and up to as many empty ones that are spread over fewer than ten atoms. Our DFT code is version 0.2.0, and VASP is version 6.6.1, in our patched build r10. PET-MAD gives forces in two ways, as the gradient of its energy and by a quicker direct prediction, which needn't agree with it. This cell was quenched with the gradient, and the glasses in the method's own check against measurements with the direct forces. The optical permittivity is from r²SCAN in VASP.", "check_against_measurements": {"summary": "Barriers for holes were compared with 18 photoemission values from three groups, mostly of simple oxides on GaN. A change of insulator within one group's values was 0.63 eV off, against 1.03 eV for predicting no change, but among the metal oxides alone it was hardly better than predicting no change. Barriers for electrons failed the same check (1.6 eV off, no better than no change), and oxynitrides, the interface's own dipole and the other properties are unchecked.", "properties": {"barrier for holes": {"bar": "missed, with an error in a change of 0.63 eV, where 0.5 was allowed and predicting no change gives 1.03", "least_change_taken_as_resolved": "0.65 eV"}}, "failed": {"barrier for electrons": "an error in a change of 1.63 eV, against a bar of 0.50 and 1.60 for predicting no change"}}, "known_limit": "Against 12 measured cases on GaN and SiC, ten of this method's conduction edges were within about 0.8 eV, as often high as low. MgO's was about 3 eV too low, and that of an oxide of Al and Ti 1.5 eV too high. So a change in the barrier for electrons between insulators was no better than predicting none.", "caveats": ["By our own rule, a cell is partly crystallised if its cations' strongest Bragg peak is over half a perfect crystal's. Glassy ones have 0.15 to 0.4 of it, and some lie between.", "The hybrid's gaps of these glasses can miss those of real films by about 2 eV either way. Silica's is 9.9 eV against a measured 8.9 (Afanas'ev and Stesmans, 2000), and MgO's barriers on GaN are 2.3 eV for holes and 0.1 for electrons, against a measured 1.2 and 2.8 (Supardan and colleagues, 2019)."], "quench_ps": 13.8, "partly_crystallised": false, "density_g_cm3": 2.847, "optical_permittivity_zz": 2.715, "gap_ev": {"r2scan": 4.296, "hse06": 5.342, "dielectric_dependent_pbe0": 7.211, "dielectric_dependent_pbe0_with_vibrations": 6.883}, "cations": {"Al": {"anions_around": 4.422, "median_bond_angstrom": 1.822}, "Si": {"anions_around": 4.0, "median_bond_angstrom": 1.657}}, "largest_force_left_ev_angstrom": 0.047, "structure_from_learned_potential": {"lattice_angstrom": [[11.375, 0.0, 0.0], [0.0, 11.375, 0.0], [0.0, 0.0, 11.375]], "sites_fractional": [["O", 0.1532, 0.6931, 0.2665], ["O", 0.917, 0.8169, 0.38], ["O", 0.1395, 0.4295, 0.2255], ["O", 0.6387, 0.046, 0.6259], ["Al", 0.6695, 0.4838, 0.5265], ["O", 0.9698, 0.4007, 0.0057], ["Al", 0.4949, 0.2979, 0.8246], ["O", 0.9824, 0.174, 0.5879], ["Al", 0.2729, 0.1726, 0.0682], ["O", 0.3074, 0.0128, 0.6783], ["O", 0.4156, 0.6876, 0.3912], ["O", 0.1526, 0.7816, 0.8273], ["Al", 0.1103, 0.6449, 0.7548], ["N", 0.9636, 0.4364, 0.5666], ["Al", 0.564, 0.8006, 0.8713], ["O", 0.5436, 0.3327, 0.9824], ["Al", 0.2886, 0.8064, 0.9115], ["Al", 0.8343, 0.7796, 0.0208], ["Al", 0.2319, 0.9436, 0.5593], ["Al", 0.6019, 0.2268, 0.5904], ["Al", 0.6617, 0.9215, 0.0952], ["Si", 0.6228, 0.1273, 0.272], ["Al", 0.644, 0.4044, 0.2799], ["Al", 0.4026, 0.1233, 0.4327], ["O", 0.2715, 0.7961, 0.0638], ["Al", 0.1276, 0.5549, 0.3193], ["Al", 0.2607, 0.3342, 0.2867], ["O", 0.9578, 0.8343, 0.9608], ["Al", 0.7999, 0.5563, 0.1751], ["O", 0.7702, 0.2973, 0.0328], ["O", 0.3885, 0.8637, 0.2505], ["Al", 0.6362, 0.5415, 0.7885], ["O", 0.7058, 0.4898, 0.9123], ["O", 0.9118, 0.8971, 0.7223], ["Si", 0.6718, 0.3975, 0.0119], ["O", 0.1293, 0.2925, 0.7379], ["Al", 0.9789, 0.935, 0.4439], ["Al", 0.7926, 0.7957, 0.302], ["O", 0.0421, 0.0351, 0.3305], ["O", 0.9076, 0.2523, 0.3804], ["O", 0.0857, 0.018, 0.7937], ["O", 0.5039, 0.4672, 0.7812], ["Al", 0.2208, 0.4529, 0.0851], ["Al", 0.2345, 0.0536, 0.8116], ["N", 0.3185, 0.3163, 0.1332], ["O", 0.8874, 0.3425, 0.7606], ["O", 0.745, 0.432, 0.3997], ["O", 0.8592, 0.0079, 0.5229], ["O", 0.9615, 0.2108, 0.1435], ["O", 0.0785, 0.953, 0.5627], ["O", 0.688, 0.0991, 0.4007], ["Al", 0.9849, 0.5471, 0.9759], ["Al", 0.4302, 0.4149, 0.4448], ["O", 0.2025, 0.4084, 0.9387], ["O", 0.4855, 0.0768, 0.2985], ["N", 0.2771, 0.0171, 0.4197], ["O", 0.6951, 0.8275, 0.9593], ["O", 0.9772, 0.5453, 0.3705], ["N", 0.5042, 0.9237, 0.0634], ["Si", 0.1903, 0.0675, 0.3096], ["O", 0.6234, 0.6334, 0.4955], ["Al", 0.8998, 0.4123, 0.4035], ["Al", 0.4746, 0.2704, 0.1155], ["Al", 0.3799, 0.8532, 0.404], ["O", 0.481, 0.9322, 0.499], ["Al", 0.8903, 0.4945, 0.7082], ["O", 0.3847, 0.5155, 0.5635], ["N", 0.5908, 0.2666, 0.2304], ["Al", 0.0197, 0.8769, 0.8329], ["O", 0.7561, 0.2502, 0.5761], ["O", 0.3441, 0.3368, 0.7739], ["O", 0.3672, 0.2743, 0.3971], ["O", 0.0215, 0.6736, 0.6333], ["N", 0.7419, 0.5425, 0.6635], ["O", 0.61, 0.6952, 0.7659], ["O", 0.4589, 0.1383, 0.8206], ["Si", 0.897, 0.3269, 0.0977], ["O", 0.8667, 0.6272, 0.0543], ["Al", 0.0285, 0.5769, 0.5197], ["Al", 0.3079, 0.6425, 0.5041], ["Al", 0.7807, 0.2362, 0.7345], ["Al", 0.4298, 0.783, 0.1075], ["O", 0.7418, 0.648, 0.2822], ["O", 0.3183, 0.5731, 0.1302], ["O", 0.6659, 0.4765, 0.135], ["Al", 0.0058, 0.3089, 0.6544], ["Al", 0.5891, 0.6837, 0.3449], ["O", 0.23, 0.1814, 0.9114], ["Al", 0.4777, 0.0363, 0.6835], ["O", 0.4297, 0.1311, 0.0531], ["O", 0.515, 0.6802, 0.1943], ["Al", 0.0054, 0.1854, 0.284], ["O", 0.4641, 0.1568, 0.5721], ["O", 0.1726, 0.5791, 0.4701], ["O", 0.5603, 0.3694, 0.5286], ["Al", 0.6349, 0.9442, 0.4851], ["Al", 0.6832, 0.6975, 0.6247], ["O", 0.9847, 0.5649, 0.8216], ["Al", 0.4041, 0.0015, 0.1784], ["O", 0.2831, 0.7987, 0.526], ["N", 0.2475, 0.0575, 0.1752], ["Al", 0.4584, 0.0203, 0.931], ["O", 0.8358, 0.0941, 0.7483], ["O", 0.7864, 0.8437, 0.1549], ["Si", 0.2182, 0.3114, 0.8426], ["O", 0.6836, 0.0546, 0.168], ["Al", 0.9847, 0.0377, 0.6705], ["O", 0.4326, 0.7402, 0.9299], ["O", 0.3098, 0.9613, 0.9073], ["O", 0.6286, 0.2686, 0.7479], ["Al", 0.364, 0.4872, 0.7158], ["O", 0.5226, 0.9334, 0.8043], ["O", 0.117, 0.5888, 0.0379], ["Al", 0.7763, 0.9668, 0.6715], ["Al", 0.4078, 0.5784, 0.259], ["O", 0.3187, 0.4757, 0.342], ["O", 0.2462, 0.5792, 0.7376], ["O", 0.6531, 0.837, 0.3642], ["Al", 0.8424, 0.16, 0.4899], ["O", 0.8683, 0.418, 0.2106], ["O", 0.1547, 0.2145, 0.3209], ["O", 0.7085, 0.8445, 0.5972], ["O", 0.5304, 0.497, 0.3322], ["Al", 0.1976, 0.6821, 0.1262]]}, "structure_after_r2scan": {"lattice_angstrom": [[11.624, 0.079, -0.274], [0.079, 11.342, -0.196], [-0.274, -0.196, 11.181]], "sites_fractional": [["O", 0.1539, 0.7004, 0.267], ["O", 0.9198, 0.8142, 0.3765], ["O", 0.1388, 0.4359, 0.226], ["O", 0.649, 0.0387, 0.6133], ["Al", 0.6748, 0.4735, 0.5284], ["O", 0.9602, 0.4051, 0.0051], ["Al", 0.5008, 0.2917, 0.8144], ["O", 0.9809, 0.1719, 0.5843], ["Al", 0.2712, 0.172, 0.0661], ["O", 0.303, 0.0154, 0.6747], ["O", 0.413, 0.6882, 0.3908], ["O", 0.1501, 0.7819, 0.8377], ["Al", 0.114, 0.6412, 0.7647], ["N", 0.9633, 0.4381, 0.565], ["Al", 0.5614, 0.7988, 0.8703], ["O", 0.5416, 0.3305, 0.9788], ["Al", 0.2909, 0.8053, 0.9112], ["Al", 0.8312, 0.7852, 0.0236], ["Al", 0.2271, 0.9437, 0.5519], ["Al", 0.616, 0.2113, 0.5713], ["Al", 0.6589, 0.9258, 0.1028], ["Si", 0.6143, 0.1422, 0.2805], ["Al", 0.6405, 0.4074, 0.2776], ["Al", 0.3954, 0.1319, 0.4342], ["O", 0.2775, 0.7941, 0.0648], ["Al", 0.1111, 0.5661, 0.313], ["Al", 0.2576, 0.3404, 0.2884], ["O", 0.9467, 0.8345, 0.9544], ["Al", 0.8, 0.5565, 0.1743], ["O", 0.7697, 0.2898, 0.0313], ["O", 0.3968, 0.8685, 0.2543], ["Al", 0.6376, 0.5324, 0.7896], ["O", 0.7061, 0.4794, 0.9154], ["O", 0.9209, 0.8992, 0.7105], ["Si", 0.6696, 0.3892, 0.0118], ["O", 0.1393, 0.2899, 0.7227], ["Al", 0.9775, 0.9402, 0.4344], ["Al", 0.788, 0.7957, 0.3092], ["O", 0.0463, 0.0344, 0.3211], ["O", 0.9084, 0.2526, 0.3763], ["O", 0.0873, 0.0159, 0.7981], ["O", 0.5088, 0.4588, 0.7737], ["Al", 0.2146, 0.454, 0.0838], ["Al", 0.233, 0.0502, 0.8088], ["N", 0.3122, 0.3188, 0.1321], ["O", 0.8998, 0.3415, 0.7634], ["O", 0.7461, 0.4305, 0.3972], ["O", 0.8551, 0.0107, 0.5064], ["O", 0.9651, 0.2113, 0.1372], ["O", 0.0785, 0.9585, 0.5561], ["O", 0.6804, 0.1522, 0.4126], ["Al", 0.9792, 0.5509, 0.9783], ["Al", 0.4334, 0.4177, 0.4489], ["O", 0.1898, 0.4073, 0.9349], ["O", 0.4851, 0.0842, 0.3088], ["N", 0.2785, 0.0188, 0.4184], ["O", 0.6908, 0.8323, 0.9622], ["O", 0.9708, 0.5515, 0.3697], ["N", 0.5042, 0.9266, 0.0675], ["Si", 0.1907, 0.0682, 0.3039], ["O", 0.6279, 0.627, 0.4989], ["Al", 0.8986, 0.4146, 0.396], ["Al", 0.4654, 0.2767, 0.1071], ["Al", 0.3771, 0.8499, 0.4064], ["O", 0.4749, 0.9143, 0.5235], ["Al", 0.8932, 0.49, 0.7097], ["O", 0.383, 0.5201, 0.5677], ["N", 0.5794, 0.2734, 0.2233], ["Al", 0.0188, 0.8762, 0.8335], ["O", 0.7644, 0.2604, 0.5833], ["O", 0.3469, 0.3399, 0.7811], ["O", 0.3594, 0.2801, 0.4043], ["O", 0.0352, 0.6766, 0.6362], ["N", 0.7449, 0.5351, 0.6707], ["O", 0.6082, 0.6863, 0.7697], ["O", 0.4626, 0.1353, 0.818], ["Si", 0.8969, 0.3265, 0.0943], ["O", 0.8638, 0.6313, 0.0575], ["Al", 0.0321, 0.5746, 0.5227], ["Al", 0.3039, 0.6386, 0.491], ["Al", 0.7871, 0.2401, 0.7403], ["Al", 0.4346, 0.7849, 0.1086], ["O", 0.7407, 0.6478, 0.2832], ["O", 0.3131, 0.5727, 0.1296], ["O", 0.669, 0.4737, 0.1355], ["Al", 0.0076, 0.3082, 0.6509], ["Al", 0.5928, 0.6728, 0.3453], ["O", 0.2335, 0.1822, 0.9054], ["Al", 0.4712, 0.03, 0.6789], ["O", 0.4244, 0.1321, 0.0527], ["O", 0.5127, 0.6775, 0.1943], ["Al", 0.0062, 0.1856, 0.2823], ["O", 0.4713, 0.1519, 0.5722], ["O", 0.1694, 0.5724, 0.4648], ["O", 0.5646, 0.3646, 0.5223], ["Al", 0.6223, 0.9126, 0.5088], ["Al", 0.6865, 0.6871, 0.6353], ["O", 0.9851, 0.5683, 0.8226], ["Al", 0.4065, 0.0051, 0.1816], ["O", 0.2754, 0.7973, 0.5164], ["N", 0.251, 0.0576, 0.1716], ["Al", 0.4577, 0.0203, 0.9292], ["O", 0.844, 0.0964, 0.7457], ["O", 0.783, 0.847, 0.1621], ["Si", 0.2221, 0.3118, 0.8372], ["O", 0.6808, 0.055, 0.1904], ["Al", 0.9886, 0.0399, 0.6698], ["O", 0.4341, 0.7414, 0.9286], ["O", 0.3125, 0.9597, 0.9045], ["O", 0.6353, 0.259, 0.7477], ["Al", 0.3655, 0.4891, 0.7212], ["O", 0.5174, 0.9287, 0.7998], ["O", 0.111, 0.5914, 0.0421], ["Al", 0.7872, 0.968, 0.6639], ["Al", 0.4078, 0.5793, 0.2578], ["O", 0.3283, 0.4793, 0.3425], ["O", 0.2498, 0.5774, 0.7561], ["O", 0.6507, 0.8315, 0.3737], ["Al", 0.8392, 0.1674, 0.4857], ["O", 0.8716, 0.4187, 0.2114], ["O", 0.1545, 0.2164, 0.3171], ["O", 0.7148, 0.833, 0.6133], ["O", 0.5344, 0.5046, 0.3302], ["Al", 0.2001, 0.6866, 0.1262]]}, "run_times": ["r²SCAN and HSE06 on the channel's crystal in our DFT code (8 atoms): 8 s on 16 vCPUs (Intel Xeon).", "melt and quench of the insulator on the channel with PET-MAD, 10 runs (296 atoms): 666 to 1,850 s each on 16 vCPUs (AMD EPYC, Intel Xeon).", "r²SCAN relaxation of the stack in our DFT code, 10 runs (392 atoms): 153 to 398 s each on 16 vCPUs (AMD EPYC, Intel Xeon).", "melt, quench and vibrations of the glass with PET-MAD, on its energy's gradient, 6 runs (124 atoms): 4,010 to 4,184 s each on 4 vCPUs (AMD EPYC).", "r²SCAN relaxation of the glass in our DFT code, 6 runs (124 atoms): 104 to 525 s each on 16 vCPUs (AMD EPYC, Intel Xeon).", "levels of the glass in our DFT code, once with HSE06 and twice with dielectric-dependent PBE0, 6 runs (124 atoms): 136 to 225 s each on 16 vCPUs (AMD EPYC, Intel Xeon)."]}